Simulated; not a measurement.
{"formula": "AuSe6Cl2", "space_group": "P-1", "property": "electric field gradients and quadrupole couplings", "method": {"name": "r²SCAN+rVV10", "program": "dft", "known_error": "These runs use the DFT code's usual PAW data, as the ground state did."}, "notes": ["The gradients are for atoms at rest. Vzz is the tensor's principal value of largest size. A coupling is the size of eQVzz/h, for the isotope's tabulated quadrupole moment Q (Stone, IAEA, INDC(NDS)-0833, 2021). A site's number counts its element's sites in the structure's order.", "Spin–orbit coupling is left out, which can move the gradients at and beside Au. In our tests it moved some heavy elements' by next to nothing, and Bi's in Bi₂Se₃ by over half.", "The gradients are those of the magnetic state, whose order, uneven filling of the orbitals or slight distortion can give a site a gradient or an asymmetry that the structure's symmetry forbids. Where it makes a site's atoms differ, the largest is given. An NQR line leaves out the hyperfine field of that order, which would split it.", "The remaining notes are on the crystal's structure and ground state.", "A non-collinear magnetic order, of which none was calculated, may be lower.", "Without a U, the gap in r²SCAN+rVV10 of a compound with moments on an open d shell can be several times too narrow.", "r²SCAN+rVV10 can choose the wrong magnetic order, or give one to a crystal that really has none."], "structure": {"cell": {"a": 4.242, "b": 7.648, "c": 7.933, "alpha": 67.97, "beta": 84.12, "gamma": 85.08}, "sites": [["Au", "1a", 0, 0, 0], ["Se", "2i", 0.051, 0.5235, 0.7645], ["Se", "2i", 0.1824, 0.7273, 0.2808], ["Se", "2i", 0.1564, 0.2254, 0.478], ["Cl", "2i", 0.4011, 0.866, 0.8318]], "relaxed_in": "r²SCAN+rVV10", "starting_structure": "a calculated one, made by putting other elements into a structure from the Materials Project or the Crystallography Open Database and relaxing it with the learned potential PET-OMat"}, "values": {"sites": {"Au": {"Vzz_1e21_V_per_m2": 20.5, "asymmetry": 0.12, "Vzz_axis": "at 89° to its shortest bond (to Cl)", "isotope": "197Au", "quadrupole_coupling_size_MHz": 272, "highest_NQR_line_MHz": 136}, "Se1": {"Vzz_1e21_V_per_m2": -65.1, "asymmetry": 0.28}, "Se2": {"Vzz_1e21_V_per_m2": -35.3, "asymmetry": 0.39}, "Se3": {"Vzz_1e21_V_per_m2": -67.5, "asymmetry": 0.24}, "Cl": {"Vzz_1e21_V_per_m2": 17.6, "asymmetry": 0.09, "isotope": "35Cl", "quadrupole_coupling_size_MHz": 34.8, "highest_NQR_line_MHz": 17.4}}}, "ground_state": {"method": "r²SCAN+rVV10", "program": "dft", "energy_above_hull_meV_per_atom": 46, "magnetic_order": "antiferromagnetic"}, "notes_on_the_results": {"notes": ["By Löwdin's projections in the DFT code, Au's d orbitals hold 9.53 electrons, and dxy + dx²−y² − (dxz + dyz)/2 − dz² is −0.31, with z along the axis of Vzz. These counts move charge from anions to cations, so they compare only between sites with like neighbours, and to about 0.03 electron. A positive imbalance makes Vzz more positive, but uneven p orbitals, which aren't counted, often outweigh it.", "The gradient at Au is less sure than the known error says. Those of linear gold(I) were 11 to 38% too small, and those of square-planar gold(III) up to 1.9 mm/s off, most of all where the measured one is near zero."]}, "run_times": {"this_property": ["r²SCAN+rVV10 single point with electric field gradients (18 atoms, 100 k-points, spin-polarised): 3.1 min on 16 vCPUs (Intel Xeon).", "r²SCAN+rVV10 single point (18 atoms, 100 k-points, spin-polarised): 76 s on 16 vCPUs (Intel Xeon).", "Together these used 69 vCPU-minutes."]}}